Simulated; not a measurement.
{"formula": "CsAgS", "space_group": "Cmcm", "property": "band gap", "method": {"name": "HSE06, without phonons or spin–orbit coupling, but for the values that name the coupling", "program": "dft", "known_error": "In our tests on 80 compounds of Cu or Ag, HSE06 missed the measured gap by 0.35 eV on average, and was usually too narrow."}, "notes": ["HSE06's band edges were sought on its k-mesh, at points where the ground state's bands lie at or near their edges, and where its own levels pointed to a narrower gap. So a place that symmetry doesn't fix is usually taken from those bands, and is only rough.", "Coordinates of k are in the reciprocal axes of the conventional cell."], "values": {"band_gap_eV": 2.95, "gap_type": "indirect", "valence_top_at": "zone-boundary point k = (0, 1, 0)", "conduction_bottom_at": "near k = (0, 0.12, 0)", "least_direct_gap_eV": 3.27, "least_direct_gap_at": "near k = (0, 0.15, 0)", "band_gap_with_spin_orbit_eV": 2.95}, "structure": {"cell": {"a": 6.958, "b": 8.646, "c": 6.395}, "sites": [["Cs", "4c", 0, 0.376, 0.25], ["Ag", "4a", 0, 0, 0], ["S", "4c", 0, 0.7987, 0.25]], "relaxed_in": "r²SCAN+rVV10", "starting_structure": "a calculated one from the Open Quantum Materials Database"}, "ground_state": {"method": "r²SCAN+rVV10", "program": "dft", "energy_above_hull_meV_per_atom": 0, "band_gap_eV": 2.31, "magnetic_order": "none"}, "notes_on_the_results": {"notes": ["Spin–orbit coupling doesn't change the gap in r²SCAN on this structure, and so is taken not to change HSE06's.", "The remaining notes are on the crystal's structure and ground state.", "An estimate puts this formula's other structure higher. It rests on a stored DFT result in the DFT code's r²SCAN, shifted by a fit to the scale of the DFT code's r²SCAN+rVV10. Only the shift depends on a structure that a learned potential relaxed."]}, "run_times": {"this_property": ["HSE06 single point with band energies (6 atoms, 48 k-points, bands at 2 k-points): 9 s on 16 vCPUs (AMD EPYC).", "r²SCAN single point, 2 runs (6 atoms): 6 s (48 k-points) and 9 s (192 k-points) on 4 vCPUs (AMD EPYC).", "r²SCAN single point with band energies, 3 runs (6 atoms, 48 k-points): from 7 s (bands at 17 k-points) to 10 s (bands at 70 k-points) on 4 vCPUs (AMD EPYC), summing to 24 s.", "r²SCAN+SOC single point with band energies (6 atoms, 48 k-points, with a search for the band edges over many further k-points): 8 s on 16 vCPUs (AMD EPYC).", "Together these used 7.1 vCPU-minutes.", "Of these, the runs added for a study of the band edges with spin–orbit coupling (methods run: r²SCAN, r²SCAN+SOC) used 4.7 vCPU-minutes.", "A calculation may also rest on runs that weren't added for it."]}}